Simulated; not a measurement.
{"formula": "Cs3FeS3", "space_group": "Cmce", "property": "electric field gradients and quadrupole couplings", "method": {"name": "r²SCAN+rVV10", "program": "dft", "known_error": "In our tests on 74 crystals, none a known magnet or with a U, 83 quadrupole couplings lay typically 10% from the measured ones, but small ones can be far off, and in four salts with nearly degenerate d orbitals Fe's Mössbauer splittings were mostly 1.6 to 3 times too large."}, "notes": ["The gradients are for atoms at rest. Vzz is the tensor's principal value of largest size. A coupling is the size of eQVzz/h, for the isotope's tabulated quadrupole moment Q (Stone, IAEA, INDC(NDS)-0833, 2021). A site's number counts its element's sites in the structure's order.", "The gradients are those of the magnetic state, whose order, uneven filling of the orbitals or slight distortion can give a site a gradient or an asymmetry that the structure's symmetry forbids. Where it makes a site's atoms differ, the largest is given. An NQR line leaves out the hyperfine field of that order, which would split it.", "The remaining notes are on the crystal's structure and ground state.", "Without a U, the gap in r²SCAN+rVV10 of a compound with moments on an open d shell can be several times too narrow.", "r²SCAN+rVV10 can choose the wrong magnetic order, or give one to a crystal that really has none."], "caution": "Some of these results are doubtful; see the notes after them.", "structure": {"cell": {"a": 19.239, "b": 7.23, "c": 13.375}, "sites": [["Cs", "8f", 0, 0.1191, 0.1907], ["Cs", "16g", 0.1775, 0.1429, 0.8756], ["Fe", "8d", 0.4239, 0, 0], ["S", "8f", 0, 0.2177, 0.4422], ["S", "16g", 0.1422, 0.1249, 0.6216]], "relaxed_in": "r²SCAN+rVV10", "starting_structure": "a calculated one from the Materials Project"}, "values": {"sites": {"Cs1": {"Vzz_1e21_V_per_m2": -7.3, "asymmetry": 0.43, "isotope": "133Cs", "quadrupole_coupling_size_MHz": 0.605, "highest_NQR_line_MHz": 0.127}, "Cs2": {"Vzz_1e21_V_per_m2": -5.89, "asymmetry": 0.99, "isotope": "133Cs", "quadrupole_coupling_size_MHz": 0.488, "highest_NQR_line_MHz": 0.094}, "Fe": {"Vzz_1e21_V_per_m2": 3.89, "asymmetry": 0.52}, "S1": {"Vzz_1e21_V_per_m2": -5.55, "asymmetry": 0.17, "Vzz_axis": "at 89° to its shortest bond (to Fe)", "isotope": "33S", "quadrupole_coupling_size_MHz": 9.32, "highest_NQR_line_MHz": 4.68}, "S2": {"Vzz_1e21_V_per_m2": 3.27, "asymmetry": 0.7, "Vzz_axis": "towards a neighbouring Fe", "isotope": "33S", "quadrupole_coupling_size_MHz": 5.49, "highest_NQR_line_MHz": 2.96}}}, "ground_state": {"method": "r²SCAN+rVV10", "program": "dft", "energy_above_hull_meV_per_atom": 0, "magnetic_order": "antiferromagnetic"}, "notes_on_the_results": {"notes": ["By Löwdin's projections, S1's p orbital along the axis of Vzz holds 1.67 electrons, and the two across it 1.56 each on average; S2's p orbital along the axis of Vzz holds 1.55 electrons, and the two across it 1.63 each on average. These counts move charge from anions to cations, so they compare only between sites with like neighbours, and to about 0.03 electron. In our tests an imbalance of under 0.2 electron followed the gradient poorly.", "Where the asymmetry is near 1, Vzz's sign and axis say little."]}, "run_times": {"this_property": ["r²SCAN+rVV10 single point with electric field gradients (56 atoms, 30 k-points, spin-polarised): 2.3 min on 16 vCPUs (AMD EPYC).", "r²SCAN+rVV10 single point (56 atoms, 30 k-points, spin-polarised): 3.0 min on 16 vCPUs (AMD EPYC).", "Together these used 84 vCPU-minutes."]}}